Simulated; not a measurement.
{"formula": "TiRh2Cu", "space_group": "Pmmn", "property": "optical response and colour of a metal", "method": {"name": "r²SCAN", "program": "dft", "known_error": "In our tests on 21 metals, its reflectance near 633 nm missed the measured one by 4 percentage points in the median, but by 19 to 28 in copper, TiN and AuAl₂, and in an earlier test by 38 in VN."}, "notes": ["The spectrum is that of independent particles, without local fields or spin–orbit coupling. The free electrons' damping isn't calculated, but taken as 0.1 eV. The transitions between bands are smeared by 0.1 eV, and their lifetimes, which would smooth peaks and dips, are left out.", "A reflectance is a flat surface's at normal incidence, and the colour is that of its mirror reflection in daylight. They and ε are means over polarisations. The film is free-standing and has that mean ε, and the sunlight is AM1.5G. The sphere is far smaller than the wavelength, and a value for a range is a mean over photon energy. The dip is the lowest clear local minimum from 390 to 750 nm, and its place is only rough.", "r²SCAN puts the filled d bands of Cu too high, so any transitions from them begin too low, in a true metal by some tenths of an eV.", "The lowest plasmon is taken as the first energy at which ε₁ rises through zero with an ε₂ under 2, or under 5 if that zero is sharp. The strongest peak of energy loss can lie far higher. Over 8 eV ε₁ often grazes zero, so the plasmon can be many eV wide, and another zero could have counted. Its energy hasn't been tested against measurement."], "caution": "The crystal's structure or ground state is in some doubt; see the notes after the results.", "values": {"unscreened_plasma_energy_of_free_electrons_eV": 4.23, "least_unscreened_plasma_energy_over_polarisations_eV": 4.05, "polarisation_of_plasmon_and_onset": "none, as they are those of the mean ε", "lowest_plasmon_eV": 9.56, "interband_onset_eV": null, "reflectance_percent": {"450 nm": 61, "550 nm": 59, "633 nm": 52, "650 nm": 52}, "permittivity_at_633_nm": {"ε1": 11, "ε2": 23}, "dip_in_reflectance": {"wavelength_nm": 650, "reflectance_percent": 52}, "interband_ε2": {"0.5 eV": 64, "0.75 eV": 45, "1 eV": 36, "1.25 eV": 33, "1.5 eV": 37, "2 eV": 24, "3 eV": 34, "5 eV": 8.2}, "colour_CIELAB": {"L*": 81, "a*": -5, "b*": -3, "C*": 6}, "sunlight_absorbed_by_an_opaque_piece_percent": 39, "daylight_through_a_10_nm_film_percent": 12, "width_of_hyperbolic_range_eV": 0.0, "absorption_of_a_small_sphere_in_water_um2_per_um3": {"400 to 700 nm": 7.9, "700 to 1350 nm": 4.0}, "mean_interband_ε2_from_800_to_2500_nm": 41}, "structure": {"origin_choice": 2, "cell": {"a": 4.262, "b": 5.912, "c": 4.302}, "sites": [["Ti", "2a", 0.25, 0.25, 0.2222], ["Rh", "4e", 0.25, 0.0004, 0.7275], ["Cu", "2b", 0.25, 0.75, 0.2234]], "relaxed_in": "r²SCAN", "starting_structure": "a calculated one from the Alexandria database"}, "ground_state": {"method": "r²SCAN", "program": "dft", "energy_above_hull_meV_per_atom": 23, "magnetic_order": "none"}, "notes_on_the_results": {"notes": ["The free electrons' plasma energy is 4.23 eV (4.4 along a, 4.3 along b and 4.1 along c). The mean ε₁ first rises through zero at 0.92 eV, but with an ε₂ of 40 that is too damped to count as a plasmon. The lowest zero that is sharp, or has little loss, is the plasmon at 9.56 eV.", "Up to 8 eV, the mean ε₂ of the transitions between bands has a local peak of 38 at 2.4 eV. It is already over 1 at 0.3 eV, the lowest energy that is looked at, so no onset is given. A clear window, in which it stays under 1 just above the plasmon, is looked for only where the plasmon lies under 5 eV.", "Between 0.5 and 5 eV, a small sphere of it in water absorbs with its most prominent peak at 2.80 eV, where its cross-section for each volume is 12 μm² per μm³ and ε is −1.5 + 24i for the polarisation that absorbs most. By 5 eV that cross-section has risen further, to 60. The sphere's plasmon needs ε₁ near −3.5 and a small ε₂.", "From 0.74 eV to 1.03 eV, ε₁ is negative for one polarisation and positive for another, and that is the widest of several such stretches. But to count as hyperbolic it has to be larger in size than ε₂ in both, and no such range is 0.05 eV wide. Within that stretch it comes nearest at 0.87 eV, where ε is −7.7 + 37i along a, −7.2 + 40i along b and 8.6 + 46i along c.", "The remaining notes are on the crystal's structure and ground state.", "Another structure of this formula, one from Alexandria in space group P4/mmm, lies 13 meV per atom below the crystal."]}, "run_times": {"this_property": ["r²SCAN single point with independent-particle optics (8 atoms, 500 k-points, 131 bands, k·p interpolation between the k-points): 2.6 min on 4 vCPUs (Intel Xeon)."]}}